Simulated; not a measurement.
{"material": "amorphous Ge₃₆Se₃₆Te₂₈", "family": "infrared chalcogenide glasses", "design": {"base": "Te", "second": "Ge", "second_percent": 36, "third": "Se", "third_percent": 36, "fourth": null, "fourth_percent": 0}, "nominal_atomic_percent": {"Ge": 36.0, "Se": 36.0, "Te": 28.0}, "method": "A learned potential (a NEP) cooled 6 melts of about 100 atoms (starting temperature 1200 K) at 0.7 K/ps, under 0.3 GPa, and another, PET-MAD, annealed them. r²SCAN+rVV10 then relaxed each glass's atoms and volume at 0 K. The melts were cooled under a load, which was chosen to bring six trial glasses near their measured densities. So fast a quench leaves more disorder than a real glass has, and the composition may really crystallise or unmix. VASP then calculated the cells in r²SCAN+rVV10 at one k-point, without spin. A cell counts as relaxed if no force is over 0.15 eV/Å. A learned potential proposes how the ions follow a strain or a field, and directions in which it slides are pinned. That can leave one cell's modulus a fifth too high. The moduli are Voigt's averages, an upper bound. Neighbours are counted within 0.4 Å of the sum of their covalent radii but not across four-membered rings, and their means are over the atoms. The mean bond length averages each kind of bond's median. The formation energy is from the elements' crystals and molecules, whose runs had their own cutoff and k-meshes, with no correction. The electrons' responses are plain r²SCAN's. The spectrum is of independent electrons on a finer mesh, with the empty bands raised by HSE06's shift. Tauc's line is fitted where α is 100,000 to 400,000 per cm. The index is at 1550 nm, from that spectrum alone. The index leaves out the defects' absorption, below the Tauc gap or under 0.25 eV in r²SCAN. A nearly gapless cell's index can be a fifth from the others'.", "check_against_measurements": {"summary": "Against measurements on chalcogenide films and glasses, this method's mean error, and its root-mean-square error in a change, were: density 3% low and 4% (32 cases, and 1 with no value); Young's modulus 14% low and 20% (32 cases); index 7% high and 11% (18 cases); dielectric constant κ 4% high and 24% (8 cases, and 2 with no value); Tauc gap 22% low and 29% (27 cases). Over amorphous materials of all sorts, they were 1% high and 2% for 50 bond lengths, and 1% high and 13% for 53 coordination numbers. Between like materials the Tauc gap did no better than predicting no change. There were too few cases to judge dielectric constant κ. No formation energy or thermal conductivity was compared.", "properties": {"density": {"bar": "met", "least_change_taken_as_resolved": "10%"}, "Young's modulus": {"bar": "missed, with an error in a change of 20%, against a bar of 13% and 44% for predicting no change", "least_change_taken_as_resolved": "22%"}, "refractive index": {"bar": "missed, with an error in a change of 11%, against a bar of 3.5% and 22% for predicting no change", "least_change_taken_as_resolved": "13%"}, "mean bond length": {"bar": "missed, with an error in a change of 2.7% among films, against a bar of 2% and 22% for predicting no change", "least_change_taken_as_resolved": "4%"}, "mean coordination number": {"bar": "missed, with an error in a change of 13% (15% among films), against a bar of 10% and 69% for predicting no change", "least_change_taken_as_resolved": "17%"}}, "failed": {"Tauc gap, between like materials": "an error in a change of 29%, against a bar of 9% and 24% for predicting no change"}}, "remarks": ["Tauc's line is fitted to the cells' mean r²SCAN spectrum of independent electrons, raised by that much, where α is 100,000 to 400,000 cm⁻¹."], "density_g_per_cm3": {"mean": 4.856, "standard_error": 0.012, "cells": 6}, "youngs_modulus_gpa": {"mean": 22.432, "standard_error": 0.391, "cells": 6}, "refractive_index": {"mean": 3.268, "standard_error": 0.043, "cells": 4}, "static_dielectric_constant": {"mean": 15.94, "standard_error": 0.377, "cells": 4}, "tauc_gap_ev": {"mean": 0.887, "standard_error": 0.042, "cells": 4}, "mean_coordination": {"mean": 2.747, "standard_error": 0.014, "cells": 6}, "mean_bond_length_angstrom": {"mean": 2.506, "standard_error": 0.003, "cells": 6}, "formation_energy_ev_per_atom": {"mean": -0.092, "standard_error": 0.002, "cells": 6}, "reuss_lower_bound_on_youngs_modulus_gpa": 20.371, "neighbours": {"Ge": {"Ge": {"number": 0.333, "median_distance_angstrom": 2.499}, "Se": {"number": 2.069, "median_distance_angstrom": 2.393}, "Te": {"number": 1.347, "median_distance_angstrom": 2.634}}, "Se": {"Ge": {"number": 2.069, "median_distance_angstrom": 2.393}, "Te": {"number": 0.032, "median_distance_angstrom": 2.659}}, "Te": {"Ge": {"number": 1.732, "median_distance_angstrom": 2.634}, "Se": {"number": 0.042, "median_distance_angstrom": 2.659}, "Te": {"number": 0.512, "median_distance_angstrom": 2.8}}}, "spectrum": {"note": "Near and below the gap it includes the defect states that so fast a quench leaves.", "photon_energy_ev": [0.4, 0.9, 1.4, 1.9, 2.4, 2.9, 3.4, 3.9], "epsilon_2": [0.0, 0.175, 2.348, 6.088, 7.895, 8.888, 8.936, 9.406]}, "notes_on_the_results": {"remarks": ["HSE06's highest filled and lowest empty levels at Γ, which may be a defect's, lie 1.21, 1.27, 0.80, 1.02 eV apart in the cells. It puts the six levels on each side of the gap 0.42 eV further apart, on average, than r²SCAN does.", "The cells' own indices are 3.163, 3.232, 3.344, 3.329, and those cells' mean density is 4.843 g/cm³."]}, "run_times": ["melt and quench on a learned NEP in LAMMPS, and an anneal on PET-MAD-S 1.6, 6 runs (100 atoms): 686 to 739 s each on 4 vCPUs (Intel Xeon).", "r²SCAN+rVV10 relaxation in VASP, 6 runs (100 atoms): 507 to 1,423 s each on 16 vCPUs (AMD EPYC, Intel Xeon).", "r²SCAN response to a field in VASP, 4 runs (100 atoms): 1,499 to 2,865 s each on 16 vCPUs (AMD EPYC, Intel Xeon).", "r²SCAN+rVV10 force constants in VASP, 4 runs (100 atoms): 507 to 1,142 s each on 16 vCPUs (AMD EPYC, Intel Xeon).", "r²SCAN+rVV10 elastic constants in VASP, 6 runs (100 atoms): 715 to 1,315 s each on 16 vCPUs (AMD EPYC, Intel Xeon).", "HSE06 levels in VASP, 4 runs (100 atoms): 202 to 286 s each on 16 vCPUs (AMD EPYC, Intel Xeon).", "r²SCAN optical spectrum in VASP, 4 runs (100 atoms): 506 to 719 s each on 16 vCPUs (AMD EPYC)."]}